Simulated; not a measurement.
{"fragment": "Al(CH3)2", "formula": "AlC2H6", "covered_by": "PF3*, 2 in the cell, or 1.9 a nm²", "face": "RuAl(100)", "about": "Part of a network of reactions for the thermal atomic layer deposition of RuAl on itself. The slab was cut from the crystal at rev-vdW-DF2's lattice (a = 2.993 Å), and is 8.8 Å thick, with its lowest 57% of atoms held and Al outermost. In rev-vdW-DF2 it had the lowest surface energy of 8 endings of 5 low-index faces that aren't polar, each in its smallest cell, at chemical potentials midway between those of the film's equilibria with its two neighbouring solids. In rev-vdW-DF2's tests of this slab with Cl, CO and an adatom, a finer k-mesh than the energies' moved an energy of adsorption by up to 0.02 eV (0.9%), a wider cell (where the site was the same) by 0.02 eV (0.9%), and more held layers by 0.02 eV (1.2%), where the percentages are of those energies' mean size.", "method": "Plane-wave PAW DFT in our DFT code. rev-vdW-DF2 made the structures and vibrations, from starts that learned potentials proposed, and r²SCAN+rVV10, optB88-vdW and RPBE are single points on those structures. optB88-vdW is close kin to rev-vdW-DF2, so their agreement shows little. RPBE has no dispersion, so it binds large fragments too weakly, to the slab and to each other. A star marks what is adsorbed. Energies are electronic, with no zero-point energy unless they say so. PET-MAD ran with D3 dispersion. The slab is Al48Ru36, with its lowest 48 atoms held, in a cell of 1.07 nm² by 25 Å, with a dipole correction. Its k-mesh is 2×2 shifted for structures and 3×3 for energies, which are extrapolated from a Gaussian smearing of 0.2 eV. Each energy had a search for lower electronic states. rev-vdW-DF2's also tested for a magnet, and the other methods have spin only where it found one. In a bond or a structure the slab's atoms are marked (s) and the layer's (l), and z is from the slab's highest atom under the layer alone. Atoms count as bonded within 1.22 times the sum of their covalent radii plus 0.1 Å, and hollows of different stacking aren't told apart. Wavenumbers are with the slab held still, so by the reduced mass the stretch of a bond to one of its atoms is too low, by up to about half where that atom is much the lighter. The layer is held still too, so the stretch of a heavy atom's bond to one of its light atoms can be several times too low. The layer's copies are spectators, and whatever the equation names is added to them. Every structure has that same count, which stay whole on the slab but are arranged anew, and its energy is taken against the layer alone, as its own search arranged it, which needn't be the lowest way. What is added can squeeze the spectators into the rest of a small cell, which can cost more than on a wide face at this coverage. Only a metal atom that is added, bare or in a complex, may bond to spectators, and not if one of its ligands is their like. Any other bond to one counts as another species, and so as another step. Whether such a layer would form, or last at a process's temperature, isn't tested here.", "the_layer_alone_in_rev-vdW-DF2": {"copies_by_their_bonds": {"F to 1 Al (×2); P to 4 Al": 2}}, "known_errors": ["Against 9 binding energies of H, O and small molecules on Ru, Rh and Ir, derived from measurements, the mean absolute error was 0.33 eV (29% of the mean size) in rev-vdW-DF2, 0.49 (43%) in r²SCAN+rVV10, 0.33 (29%) in optB88-vdW and 0.29 (25%) in RPBE. In rev-vdW-DF2, all of them were too strong. RPBE's error is mostly that of NH₃ and two alkanes, which it binds too weakly or not at all. In rev-vdW-DF2, 7 differences between them of over 0.2 eV (0.61 on average) were 25% off, and 100% had the right sign. So rev-vdW-DF2 missed our pass mark (0.2 eV and 25%, with differences under 50% off and 85% right in sign). Trends between faces are barely tested. No measured case had a halogen, a precursor or a large ligand, or was on Mo or a compound.", "In all 26 whole reactions that were checked against tabulated enthalpies (of metal halides, carbonyls and RuO₄), all four methods put the way from the gaseous precursor to the film too far uphill, by a mean 1.6 to 1.9 eV a molecule (47% to 57% of the mean size). Their spread doesn't show this error, and how it's shared among the steps is unknown.", "That check is of clean faces. Among spectators only two values were checked, water's binding among O on Ru and CO's barrier to burning among O on Rh (with 0.44 of a layer, against the measured 0.5), and the mean absolute error was 0.18 eV (20% of the mean size) in rev-vdW-DF2, 0.33 (37%) in r²SCAN+rVV10, 0.18 (21%) in optB88-vdW and 0.27 (30%) in RPBE. These are too few for a pass.", "A lower arrangement may exist. A fragment that is no step's reactant has seldom had such a start.", "Of 161 random states and tops on covered faces, a search twice as long from another seed found one lower by over 0.1 eV for 29 (18%), by 1.12 eV at most, and only a higher one for 25. It found one for 1 of the 2 that had none.", "In 14 random cases with no spin in the narrower cells, VASP's r²SCAN+rVV10 gave the saddles' heights over their two ends within 0.008 eV of this program's on average (1.0% of their mean size), and 0.04 eV at worst."], "search": "The learned potential PET-MAD relaxed 68 starts, and then 32 changes to the lowest. Some were set aside, as a spectator broke up (30 starts). Another learned potential relaxed the lowest again. DFT relaxed 4 of the proposed structures.", "reaction": "Al(solid) + 2 CH4(g) → Al(CH3)2* + H2(g)", "its_energy_eV": {"covered": {"rev-vdW-DF2": 0.37, "r²SCAN+rVV10": 0.35, "optB88-vdW": 0.18, "RPBE": 1.12, "range": "0.94 eV, 186% of their mean size (0.19 eV without RPBE)", "signs": "agree"}, "clean": {"rev-vdW-DF2": 0.85, "r²SCAN+rVV10": 0.88, "optB88-vdW": 0.69, "RPBE": 1.46}}, "rise_from_the_clean_face_eV": {"rev-vdW-DF2": -0.48, "r²SCAN+rVV10": -0.53, "optB88-vdW": -0.51, "RPBE": -0.34, "range": "0.19 eV, 41% of their mean size (0.05 eV without RPBE)", "signs": "agree"}, "in_rev-vdW-DF2": {"bonded": "Al to 4 Al and 1 Ru; C to 1 Al", "bonded_on_the_clean_face": "Al to 4 Al and 1 Ru; C to 1 Al", "bonds_to_the_slab_Å": {"Al1–Ru(s)": [2.48], "Al1–Al(s)": [2.59, 2.82, 2.93, 3.06], "C2–Al(s)": [2.23]}, "own_bonds_Å": {"Al1–C2": 2.12, "C2–H3": 1.11, "C2–H4": 1.11, "C2–H5": 1.1, "Al1–C6": 1.96, "C6–H7": 1.1, "C6–H8": 1.1, "C6–H9": 1.1}, "bader_charge_e": 0.45, "bader_charges_e": {"Al1": 1.97, "C2": -0.92, "H3": 0.04, "H4": 0.02, "H5": 0.03, "C6": -0.74, "H7": 0.01, "H8": 0.01, "H9": 0.02}, "work_function_eV": {"the_layer_alone": 5.1, "with_it": 4.78}, "wavenumbers_cm-1": "46 79 113 124 175 198 225 249 304 434 524 608 630 632 676 1182 1215 1378 1383 1390 1395 2892 2929 2941 2975 3000 3013", "to_the_nearest_spectators_Å": ["H9–P(l) 3.29", "Al1–P(l) 4.19"], "structure_Å": "Al1 0.00 0.00 1.61; C2 1.97 0.39 2.28; H3 1.69 1.27 2.88; H4 3.04 0.56 2.04; H5 2.01 -0.49 2.96; C6 -1.00 -0.23 3.28; H7 -1.33 -1.27 3.42; H8 -0.39 0.05 4.15; H9 -1.90 0.40 3.29; Ru(s) -0.27 -0.09 -0.85; Al(s) -0.74 2.20 0.01; Al(s) -2.55 -0.56 0.02; Al(s) 0.20 -2.37 -0.12; Al(s) 2.04 0.34 0.05; P(l) -4.47 -1.01 1.78; P(l) -1.07 4.05 1.79"}, "run_times": ["a search for a fragment's layers with the learned potential PET-MAD (100 atoms): 693 s on 16 vCPUs (AMD EPYC).", "anneals by molecular dynamics, and relaxations with a learned potential, and not DFT (92 atoms): 126 s on one shared H100.", "relaxations with a learned potential, and not DFT, 2 runs (92 to 101 atoms): 1 to 6 s each on one shared H100.", "rev-vdW-DF2 relaxation of a slab in our DFT code, 9 runs (92 to 101 atoms): 71 to 650 s each on 16 vCPUs (AMD EPYC, Intel Xeon).", "rev-vdW-DF2 single point on a slab in our DFT code, with a search for lower electronic states, 3 runs (92 to 101 atoms): 28 to 699 s each on 16 vCPUs (AMD EPYC, Intel Xeon).", "a search for a fragment's poses with the learned potential PET-MAD (93 atoms): 496 s on 16 vCPUs (AMD EPYC).", "a search for a fragment's poses among spectators with the learned potential PET-MAD (101 atoms): 383 s on 16 vCPUs (AMD EPYC).", "r²SCAN+rVV10 single point on a slab in our DFT code, with a search for lower electronic states, 2 runs (92 to 101 atoms): 173 to 206 s each on 16 vCPUs (AMD EPYC).", "optB88-vdW single point on a slab in our DFT code, with a search for lower electronic states, 2 runs (92 to 101 atoms): 58 to 108 s each on 16 vCPUs (AMD EPYC, Intel Xeon).", "RPBE single point on a slab in our DFT code, with a search for lower electronic states, 2 runs (92 to 101 atoms): 41 to 52 s each on 16 vCPUs (AMD EPYC, Intel Xeon).", "rev-vdW-DF2 force constants of an adsorbate by finite differences in our DFT code, 2 runs (101 atoms): 365 to 750 s each on 16 vCPUs (AMD EPYC, Intel Xeon)."]}